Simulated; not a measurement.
{"step": "(CH3)2NNH2* → CH3N(CH2)NH2* + H*", "covered_by": "N(CH3)2*, 5 in the cell, or 4.5 a nm²", "face": "Mo(110)", "about": "Part of a network of reactions for the thermal atomic layer deposition of Mo on itself. The slab was cut from the crystal at rev-vdW-DF2's lattice (a = 3.149 Å), and is 6.7 Å thick, with its lowest 50% of atoms held. In rev-vdW-DF2's tests of this slab with Cl, CO and an adatom, a finer k-mesh than the energies' moved an energy of adsorption by up to 0.03 eV (1.5%), a wider cell (where the site was the same) by 0.02 eV (0.8%), and more held layers by 0.02 eV (0.9%), where the percentages are of those energies' mean size. ", "method": "Plane-wave PAW DFT in our DFT code. rev-vdW-DF2 made the structures and vibrations, from starts that learned potentials proposed, and r²SCAN+rVV10, optB88-vdW and RPBE are single points on those structures. optB88-vdW is close kin to rev-vdW-DF2, so their agreement shows little. RPBE has no dispersion, so it binds large fragments too weakly, to the slab and to each other. A star marks what is adsorbed. Energies are electronic, with no zero-point energy unless they say so. PET-MAD ran with D3 dispersion. The slab is Mo64, with its lowest 32 atoms held, in a cell of 1.12 nm² by 25 Å, with a dipole correction. Its k-mesh is 2×2 shifted for structures and 3×3 for energies, which are extrapolated from a Gaussian smearing of 0.2 eV. Each energy had a search for lower electronic states. rev-vdW-DF2's also tested for a magnet, and the other methods have spin only where it found one. In a bond or a structure the slab's atoms are marked (s) and the layer's (l), and z is from the slab's highest atom under the layer alone. Atoms count as bonded within 1.22 times the sum of their covalent radii plus 0.1 Å, and hollows of different stacking aren't told apart. Wavenumbers are with the slab held still, so by the reduced mass the stretch of a bond to one of its atoms is too low, by up to about half where that atom is much the lighter. The layer is held still too, so the stretch of a heavy atom's bond to one of its light atoms can be several times too low. The layer's copies are spectators, and whatever the equation names is added to them. Every structure has that same count, which stay whole on the slab but are arranged anew, and its energy is taken against the layer alone, as its own search arranged it, which needn't be the lowest way. What is added can squeeze the spectators into the rest of a small cell, which can cost more than on a wide face at this coverage. Only a metal atom that is added, bare or in a complex, may bond to spectators, and not if one of its ligands is their like. Any other bond to one counts as another species, and so as another step. Whether such a layer would form, or last at a process's temperature, isn't tested here. Each reactant and product is at its lowest found, in a cell of its own with the whole layer.", "the_layer_alone_in_rev-vdW-DF2": {"copies_by_their_bonds": {"N to 2 Mo": 3, "H to 1 Mo; N to 2 Mo": 2}}, "search": "The learned potential PET-MAD began 18 scans and 40 guesses with the bonds half made, tried tops in 64 further arrangements of the spectators, and refined the lowest. DFT tried 2 of its lowest paths, and a lower one may exist. Moves between sites, of the spectators too, are taken to be faster than the step.", "known_errors": ["Against 15 barriers of small molecules on Ru, Rh, Ir and NiAl, derived from measurements (three are those of functionals that match molecular beams, one of them RPBE), the mean absolute error was 0.41 eV (46% of the mean size) in rev-vdW-DF2, 0.50 (55%) in r²SCAN+rVV10, 0.35 (39%) in optB88-vdW and 0.16 (18%) in RPBE. On average rev-vdW-DF2 put the 7 from the gas 0.56 eV (77%) too low, the 5 splittings on the surface 0.29 eV (31%) too low and the 3 recombinations 0.28 eV (22%) too high. In rev-vdW-DF2, 29 differences between them of over 0.2 eV (0.87 on average) were 58% off, and 86% had the right sign. So rev-vdW-DF2 missed our pass mark (0.2 eV and 25%, with differences under 50% off and 85% right in sign). RPBE met it. Trends between faces are barely tested. No measured case had a halogen, a precursor or a large ligand, or was on Mo or a silicide.", "That check is of clean faces. Among spectators only two values were checked, water's binding among O on Ru and CO's barrier to burning among O on Rh (with 0.44 of a layer, against the measured 0.5), and the mean absolute error was 0.18 eV (20% of the mean size) in rev-vdW-DF2, 0.33 (37%) in r²SCAN+rVV10, 0.18 (21%) in optB88-vdW and 0.27 (30%) in RPBE. These are too few for a pass.", "A lower arrangement may exist. A fragment that is no step's reactant has seldom had such a start.", "Of 161 random states and tops on covered faces, a search twice as long from another seed found one lower by over 0.1 eV for 29 (18%), by 1.12 eV at most, and only a higher one for 25. It found one for 1 of the 2 that had none.", "In 14 random cases with no spin in the narrower cells, VASP's r²SCAN+rVV10 gave the saddles' heights over their two ends within 0.008 eV of this program's on average (1.0% of their mean size), and 0.04 eV at worst."], "outcome": "The top is a saddle that was converged on DFT's forces, with a negative curvature along its mode. DFT relaxations from its two sides gave the structures before and after it. Those could stop at 0.05 eV/Å, so either may be a shelf and no true minimum.", "top_above_the_reactants_eV": {"covered": {"rev-vdW-DF2": 0.86, "r²SCAN+rVV10": 0.84, "optB88-vdW": 0.99, "RPBE": 1.25, "range": "0.41 eV, 42% of their mean size (0.15 eV without RPBE)"}, "clean": {"rev-vdW-DF2": 0.5, "r²SCAN+rVV10": 0.52, "optB88-vdW": 0.58, "RPBE": 0.63}}, "top_above_the_free_molecule_eV": {"covered": {"rev-vdW-DF2": 0.41, "r²SCAN+rVV10": 0.26, "optB88-vdW": 0.37, "RPBE": 2.29, "range": "2.03 eV, 244% of their mean size (0.15 eV without RPBE)", "signs": "agree"}, "clean": {"rev-vdW-DF2": -1.28, "r²SCAN+rVV10": -1.46, "optB88-vdW": -1.22, "RPBE": 0.02}}, "rise_of_the_top_from_the_clean_face_eV": {"rev-vdW-DF2": 1.69, "r²SCAN+rVV10": 1.71, "optB88-vdW": 1.59, "RPBE": 2.27, "range": "0.68 eV, 37% of their mean size (0.12 eV without RPBE)", "signs": "agree"}, "rates": {"about": "By transition-state theory, at kT/h over the highest in free energy of the top and the two sides, with no tunnelling, diffusion or count of equivalent paths. Where two fragments meet, a constant is per site, and is to be multiplied by both coverages. The adsorbate's atoms vibrate harmonically on a rigid slab, with imaginary modes and those under 50 cm⁻¹ raised to that, which understates the entropy of what is loosely bound. They leave out the layer's own vibrations and the entropy of its arrangements. The products apart have no energy here, so no rise to them is counted.", "°C": [200, 300, 400], "forward": {"rev-vdW-DF2_zero_point_change_to_the_top_eV": -0.16, "rev-vdW-DF2_prefactor_over_the_top_at_300_°C_per_s": "1.7e+12", "log10_rate_constant_per_s": {"rev-vdW-DF2": [4.7, 6.1, 7.0], "r²SCAN+rVV10": [4.9, 6.2, 7.2], "optB88-vdW": [3.4, 5.0, 6.1], "RPBE": [0.6, 2.6, 4.1], "range": [4.3, 3.6, 3.1], "range_without_RPBE": [1.5, 1.2, 1.1]}}, "from_the_gas": {"about": "Of an ideal gas that is trapped at every collision, and then either leaves or takes this step, on 15 sites a nm². It assumes a free way to where the path begins, which may be a ready hole in the layer, so the real chance may be orders of magnitude lower.", "collisions_per_site_and_s_at_10_Pa": [10000.0, 9500.0, 8700.0], "log10_chance_per_collision_if_the_way_in_is_free": {"rev-vdW-DF2": [-8.9, -8.2, -7.7], "r²SCAN+rVV10": [-7.3, -6.9, -6.5], "optB88-vdW": [-8.5, -7.9, -7.4], "RPBE": [-28.9, -24.7, -21.7], "range": [21.6, 17.8, 15.2], "range_without_RPBE": [1.6, 1.3, 1.2]}}}, "in_rev-vdW-DF2": {"apart": {"(CH3)2NNH2*": "N to 1 Mo", "H*": "H to 3 Mo"}, "along_the_path": {"before": {"eV_against_the_top_on_the_structures_mesh": -0.37, "parting_C1–H3_Å": 1.11, "bonded": "N to 1 Mo"}, "top": {"eV_against_the_top_on_the_structures_mesh": 0.0, "parting_C1–H3_Å": 1.42, "bonded": "C to 1 Mo; H to 1 Mo; N to 1 Mo"}, "after": {"eV_against_the_top_on_the_structures_mesh": -0.93, "parting_C1–H3_Å": 2.49, "bonded": "C to 1 Mo; H to 3 Mo; N to 1 Mo"}}, "at_the_top": {"bonds_to_the_slab_Å": {"C1–Mo(s)": [2.4], "H3–Mo(s)": [1.84], "N10–Mo(s)": [2.29]}, "own_bonds_Å": {"C1–N5": 1.45, "N5–C6": 1.46, "N5–N10": 1.45}, "bader_charge_e": -0.34, "bader_charges_e": {"C1": 0.11, "N5": -0.66, "C6": 0.32, "N10": -0.73}, "work_function_eV": {"the_layer_alone": 3.07, "with_it": 2.73}, "wavenumbers_cm-1": "1036i 107 131 183 224 233 235 278 359 456 489 555 605 720 792 957 1053 1063 1081 1103 1194 1219 1271 1385 1405 1430 1437 1557 1673 2834 2841 2905 2961 3007 3277 3374", "to_the_nearest_spectators_Å": ["H11–H(l) 1.75", "H12–H(l) 1.76", "H11–H(l) 1.91"], "structure_Å": "C1 0.00 0.00 2.15; H2 -0.58 -0.66 2.82; H3 -1.07 -0.10 1.21; H4 1.00 -0.45 2.04; N5 0.11 1.34 2.68; C6 -0.13 1.40 4.12; H7 0.62 0.76 4.62; H8 -1.14 1.04 4.41; H9 -0.01 2.43 4.49; N10 -0.78 2.26 1.99; H11 -1.75 2.06 2.25; H12 -0.56 3.19 2.35; Mo(s) 0.03 0.02 -0.26; Mo(s) -0.88 2.63 -0.27; H(l) -3.11 1.42 3.15; H(l) 0.91 3.94 2.97; H(l) -2.75 3.67 2.46"}}, "notes": ["In RPBE the reactant lies above the free molecule at this structure, so barriers and rates from that state mean little there."], "run_times": ["a search for a fragment's layers with the learned potential PET-MAD (136 atoms): 2,316 s on 16 vCPUs (AMD EPYC).", "anneals by molecular dynamics, and relaxations with a learned potential, and not DFT (109 atoms): 113 s on one shared H100.", "relaxations with a learned potential, and not DFT (109 atoms): 2 s on one shared H100.", "rev-vdW-DF2 relaxation of a slab in our DFT code, 5 runs (109 atoms): 74 to 183 s each on 16 vCPUs (AMD EPYC, Intel Xeon).", "rev-vdW-DF2 single point on a slab in our DFT code, with a search for lower electronic states, 3 runs (109 to 121 atoms): 50 to 499 s each on 16 vCPUs (AMD EPYC, Intel Xeon).", "a search for a fragment's poses with the learned potential PET-MAD (76 atoms): 251 s on 16 vCPUs (AMD EPYC).", "a search for a step's saddles with the learned potential PET-MAD, 2 runs (76 to 121 atoms): 519 to 1,523 s each on 16 vCPUs (AMD EPYC, Intel Xeon).", "a search for a fragment's poses among spectators with the learned potential PET-MAD (121 atoms): 930 s on 16 vCPUs (Intel Xeon).", "rev-vdW-DF2 search for a saddle and its ends in our DFT code, with the learned potential PET-MAD choosing the steps (121 atoms): 893 s on 16 vCPUs (AMD EPYC).", "r²SCAN+rVV10 single point on a slab in our DFT code, with a search for lower electronic states, 2 runs (109 to 121 atoms): 133 to 230 s each on 16 vCPUs (AMD EPYC, Intel Xeon).", "optB88-vdW single point on a slab in our DFT code, with a search for lower electronic states, 2 runs (109 to 121 atoms): 53 to 81 s each on 16 vCPUs (AMD EPYC, Intel Xeon).", "RPBE single point on a slab in our DFT code, with a search for lower electronic states, 2 runs (109 to 121 atoms): 45 to 157 s each on 16 vCPUs (AMD EPYC, Intel Xeon).", "rev-vdW-DF2 force constants of an adsorbate by finite differences in our DFT code, 2 runs (121 atoms): 709 to 1,137 s each on 16 vCPUs (AMD EPYC, Intel Xeon)."]}